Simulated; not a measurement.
{"material": "amorphous SiO₂/largely crystalline HfO₂ with an oxide layer of 75% Ac and 25% Y", "family": "dipole layers between amorphous silica and largely crystalline hafnia", "design": {"dopant": "Y", "codopant": "Ac", "share": 75}, "added_cations_1e14_per_cm2": {"Ac": 5.44, "Y": 1.81}, "method": "Learned potentials made this structure. NEP89 quenched the two films, and PET-MAD relaxed them, and then, with every mass set to 25 u, melted the middle of the stack at 5000 K, held it at 3200 K for 4.5 ps, cooled it to 1400 K in 9 ps and then to 100 K, and relaxed it. r²SCAN at 500 eV (PAW, Γ point, dipole correction) then relaxed it for up to 12 steps, towards 0.12 eV/Å. Atoms tagged 0 stayed where the potentials put them, and those tagged 2 moved as one body. The undoped stacks' and crystalline oxides' values were calculated beforehand in the DFT code, with the same PAW files. A threshold shift is the vacuum step of a blank, which is the same stack with a layer of HfO₂, less this stack's.", "check_against_measurements": "This method missed its check: for six elements, differences between mean shifts were 0.32 V off, where 0.25 was allowed and predicting no change gives 0.44. That supports a large change's direction, and not its size. The other quantities are unchecked. No measured shift was compared for Ac. Measured with Y alone, in other stacks: −0.14 V for 0.1 nm of its oxide, and −0.22 V for 0.7 nm (Zheng et al., IEEE Transactions on Electron Devices, 2022).", "limits": "There is no silicon channel, gate metal or fixed charge, and the layer was put at the interface by hand. The potentials have no explicit long-range electrostatics. PET-MAD's energies favour large dipoles more than r²SCAN's do, so it probably exaggerates differences between layers. The slab's free faces can set its gap. The melt's height is fixed by an assumed volume for each oxide, which the added thickness mostly repeats.", "note": "This is one small glass. Its step scatters from glass to glass by 0.6 to 1.2 V, depending on the layer, so only the mean of many is a prediction. A state's shares are as the DFT code divides it among the atoms, and another division would give other shares.", "zero_of_the_shifts": "The blank only adds HfO₂ to HfO₂, which should shift nothing, yet its vacuum step lies 0.26 ± 0.05 V from that of the stack with no layer, for an unknown cause. So the zero of these shifts is unsure by about that much, and those from the blank were mostly more negative than the measured ones.", "threshold_shift_of_all_cells_V": {"mean": -0.555, "standard_error": 0.07, "cells": 128, "mean_from_the_stack_with_no_layer": -0.291}, "r2SCAN": {"vacuum_step_hafnia_less_silica_eV": -1.679, "slab_gap_eV": 3.506, "highest_filled_state_shares": {"Si": 0.0, "O": 0.91, "Hf": 0.01, "Y": 0.0, "Ac": 0.07}, "lowest_empty_state_shares": {"Si": 0.0, "O": 0.4, "Hf": 0.6, "Y": 0.0, "Ac": 0.0}, "threshold_shift_V": 0.26, "largest_force_left_eV_per_angstrom": 0.075, "dopants": {"Ac": {"effective_coordination_number": 5.8, "oxygen_bond_angstrom": 2.536, "share_of_its_oxygens_on_Si": 0.36, "share_of_its_oxygens_on_Hf": 0.68}, "Y": {"effective_coordination_number": 4.8, "oxygen_bond_angstrom": 2.262, "share_of_its_oxygens_on_Si": 0.7, "share_of_its_oxygens_on_Hf": 0.4}}, "Si_O_Si_bridges": 42, "oxygens_on_one_Si": 12, "O_O_bonds": 0}, "structure_from_the_learned_potentials": {"cell_angstrom": [10.5, 10.5, 30.0], "elements": "Si O O Si Si Si Si O O Si Si O Si O O O O O O Si O O Si O O O O Si O Si O Si O O O O O O Si O O O Si O Si O Si Si O Si O Si Si O O Si O O O O O O O Si O Si O O O O O O O O O Hf Hf Hf O O O Hf O Hf O Hf O Hf Hf Hf O O O Hf O O Hf Hf O O Hf Hf O O O Hf O O Hf O O Hf O O O O O Hf Hf O O Hf O O Hf O O Hf Hf O O O O O O O O O O O Hf O O O O Y O O Ac O Ac O O O Ac O Ac Y O Ac O O O Ac", "tags": "00011000001101010111011001100101111101110100111110001101111001001010101012121222221222212211211211212121112211121121212211221222211121121121112211111111111111111111", "positions_angstrom": [[0.76, 0.581, 6.027], [4.452, 4.374, 8.193], [8.65, 3.185, 6.916], [2.595, 1.121, 10.802], [8.655, 3.895, 10.367], [4.683, 7.5, 6.726], [5.706, 1.906, 6.119], [0.191, 9.733, 6.733], [2.17, 0.05, 5.374], [8.631, 1.666, 6.327], [7.417, 6.73, 11.106], [1.665, 10.279, 10.783], [9.533, 9.768, 7.876], [8.117, 6.098, 14.423], [4.379, 6.017, 6.113], [0.934, 3.114, 15.902], [1.183, 1.844, 6.952], [3.702, 0.726, 11.935], [7.403, 2.973, 10.101], [0.78, 3.571, 11.816], [5.341, 3.475, 5.855], [1.545, 8.359, 8.887], [5.563, 8.083, 12.956], [3.704, 10.429, 7.629], [3.813, 7.754, 8.082], [6.077, 1.615, 12.321], [1.68, 6.928, 13.218], [9.352, 4.511, 7.52], [2.787, 3.875, 6.216], [6.762, 5.267, 14.827], [4.206, 8.718, 5.736], [0.314, 2.339, 14.612], [10.037, 9.871, 9.415], [5.578, 6.078, 15.616], [1.692, 2.401, 11.172], [7.686, 8.07, 20.479], [7.197, 1.58, 5.576], [8.402, 7.524, 12.139], [3.218, 4.381, 9.264], [2.872, 7.232, 10.818], [8.646, 0.603, 7.569], [3.92, 4.218, 10.708], [1.56, 3.396, 7.163], [2.054, 3.38, 8.709], [2.724, 7.29, 9.157], [6.111, 4.356, 13.639], [1.506, 6.756, 11.651], [5.286, 0.412, 11.587], [1.184, 5.131, 11.448], [7.62, 7.162, 7.875], [9.89, 1.242, 5.334], [4.726, 0.668, 8.659], [8.332, 7.638, 13.802], [3.513, 1.439, 9.512], [8.622, 8.436, 7.872], [0.777, 9.116, 10.094], [7.29, 7.029, 9.509], [5.562, 0.128, 9.954], [5.943, 6.886, 11.859], [9.582, 4.357, 9.116], [0.354, 4.46, 6.884], [0.423, 7.899, 11.138], [4.675, 0.869, 5.399], [4.265, 4.461, 6.568], [0.787, 0.79, 14.72], [3.661, 10.243, 6.004], [2.397, 5.757, 8.89], [8.454, 5.859, 7.291], [7.836, 5.15, 11.174], [5.608, 1.663, 7.736], [9.731, 3.337, 11.444], [6.298, 7.531, 6.988], [2.451, 4.827, 20.791], [6.562, 1.555, 24.664], [0.282, 8.021, 20.981], [5.124, 1.554, 23.138], [5.335, 4.427, 17.278], [10.379, 5.049, 23.134], [6.236, 10.302, 22.852], [9.007, 5.048, 24.602], [3.71, 6.809, 22.659], [10.374, 1.553, 23.135], [9.359, 3.52, 19.413], [5.122, 8.555, 23.144], [3.708, 10.307, 22.656], [7.709, 10.302, 24.236], [8.968, 3.293, 22.651], [9.297, 6.819, 20.282], [7.712, 6.801, 24.237], [7.713, 3.298, 24.234], [2.405, 9.784, 20.141], [3.956, 3.682, 18.532], [3.751, 8.559, 24.616], [0.838, 3.708, 20.001], [7.707, 5.474, 20.531], [8.962, 6.803, 22.652], [8.175, 10.048, 20.394], [0.922, 0.536, 19.805], [1.31, 8.554, 24.663], [9.801, 9.913, 19.4], [2.459, 6.803, 24.241], [7.851, 3.411, 20.588], [6.245, 3.302, 22.843], [0.785, 8.688, 16.906], [10.406, 1.722, 21.032], [3.976, 3.407, 20.452], [0.996, 3.301, 22.843], [6.568, 5.05, 24.664], [4.226, 10.259, 20.398], [6.917, 10.469, 15.809], [6.501, 3.398, 19.07], [2.461, 3.301, 24.238], [7.317, 10.009, 18.58], [5.034, 8.46, 20.924], [0.988, 6.803, 22.85], [2.291, 2.242, 20.03], [0.986, 10.304, 22.85], [6.052, 6.687, 20.246], [2.457, 10.304, 24.24], [9.003, 8.553, 24.607], [5.564, 2.288, 16.766], [6.558, 1.421, 18.305], [3.752, 1.554, 24.613], [3.717, 3.3, 22.655], [2.059, 6.76, 20.973], [6.237, 6.804, 22.853], [1.316, 5.051, 24.664], [10.373, 8.554, 23.136], [5.128, 5.051, 23.14], [0.052, 5.339, 21.032], [7.457, 1.413, 20.389], [9.763, 6.677, 18.367], [8.959, 10.304, 22.65], [5.093, 5.086, 21.048], [4.737, 0.298, 18.554], [6.563, 8.552, 24.666], [2.465, 7.195, 19.143], [0.774, 1.19, 17.981], [1.31, 1.557, 24.665], [4.846, 1.615, 21.024], [1.229, 6.899, 17.651], [6.792, 8.207, 14.055], [3.756, 5.052, 24.608], [9.002, 1.548, 24.609], [0.949, 3.317, 13.415], [7.026, 1.986, 15.084], [5.628, 9.48, 12.202], [2.245, 6.638, 15.978], [9.368, 10.173, 16.824], [9.187, 2.444, 14.709], [3.345, 5.451, 14.29], [4.261, 7.849, 13.854], [5.647, 6.263, 18.407], [3.509, 10.084, 15.842], [2.924, 1.839, 16.891], [8.223, 1.856, 17.228], [1.715, 8.981, 14.638], [5.904, 3.656, 11.479], [1.038, 4.665, 18.307], [9.5, 3.959, 17.025], [3.875, 4.009, 15.986], [9.446, 8.482, 14.544], [7.19, 4.228, 16.035], [5.345, 8.828, 16.318]]}, "structure_after_r2SCAN": {"cell_angstrom": [10.5, 10.5, 30.0], "elements": "Si O O Si Si Si Si O O Si Si O Si O O O O O O Si O O Si O O O O Si O Si O Si O O O O O O Si O O O Si O Si O Si Si O Si O Si Si O O Si O O O O O O O Si O Si O O O O O O O O O Hf Hf Hf O O O Hf O Hf O Hf O Hf Hf Hf O O O Hf O O Hf Hf O O Hf Hf O O O Hf O O Hf O O Hf O O O O O Hf Hf O O Hf O O Hf O O Hf Hf O O O O O O O O O O O Hf O O O O Y O O Ac O Ac O O O Ac O Ac Y O Ac O O O Ac", "tags": "00011000001101010111011001100101111101110100111110001101111001001010101012121222221222212211211211212121112211121121212211221222211121121121112211111111111111111111", "positions_angstrom": [[0.76, 0.581, 6.027], [4.452, 4.374, 8.193], [8.65, 3.185, 6.916], [2.614, 1.108, 10.739], [8.622, 3.796, 10.299], [4.683, 7.5, 6.726], [5.706, 1.906, 6.119], [0.191, 9.733, 6.733], [2.17, 0.05, 5.374], [8.631, 1.666, 6.327], [7.356, 6.603, 11.018], [1.809, 10.191, 10.678], [9.533, 9.768, 7.876], [8.127, 5.912, 14.172], [4.379, 6.017, 6.113], [0.963, 2.853, 15.69], [1.183, 1.844, 6.952], [3.759, 0.871, 11.883], [7.424, 2.82, 9.97], [0.731, 3.507, 11.684], [5.341, 3.475, 5.855], [1.493, 8.301, 8.807], [5.498, 7.915, 12.866], [3.704, 10.429, 7.629], [3.813, 7.754, 8.082], [6.21, 1.395, 12.346], [1.618, 6.702, 13.101], [9.352, 4.511, 7.52], [2.787, 3.875, 6.216], [6.813, 5.017, 14.556], [4.206, 8.718, 5.736], [0.414, 2.102, 14.361], [10.07, 9.893, 9.401], [5.654, 5.789, 15.391], [1.599, 2.307, 11.027], [7.821, 7.611, 20.179], [7.197, 1.58, 5.576], [8.388, 7.4, 11.981], [3.203, 4.388, 9.249], [2.829, 7.168, 10.74], [8.646, 0.603, 7.569], [3.875, 4.196, 10.698], [1.56, 3.396, 7.163], [2.054, 3.38, 8.709], [2.689, 7.26, 9.096], [6.13, 4.192, 13.331], [1.446, 6.659, 11.539], [5.286, 0.308, 11.583], [1.117, 5.048, 11.233], [7.62, 7.162, 7.875], [9.89, 1.242, 5.334], [4.726, 0.668, 8.659], [8.31, 7.476, 13.638], [3.549, 1.486, 9.472], [8.622, 8.436, 7.872], [0.802, 9.088, 10.045], [7.241, 6.981, 9.452], [5.555, 0.095, 9.94], [5.893, 6.77, 11.743], [9.582, 4.357, 9.116], [0.354, 4.46, 6.884], [0.418, 7.88, 11.084], [4.675, 0.869, 5.399], [4.265, 4.461, 6.568], [1.07, 0.628, 14.333], [3.661, 10.243, 6.004], [2.385, 5.736, 8.778], [8.454, 5.859, 7.291], [7.725, 5.016, 11.04], [5.608, 1.663, 7.736], [9.666, 3.26, 11.403], [6.298, 7.531, 6.988], [2.599, 4.307, 20.543], [6.703, 1.102, 24.354], [0.395, 7.566, 20.689], [5.264, 1.101, 22.829], [5.398, 4.092, 16.934], [10.52, 4.596, 22.824], [6.377, 9.85, 22.542], [9.147, 4.595, 24.293], [3.851, 6.356, 22.349], [10.515, 1.101, 22.826], [9.466, 3.087, 19.224], [5.262, 8.102, 22.834], [3.849, 9.854, 22.346], [7.85, 9.85, 23.926], [9.109, 2.841, 22.341], [9.422, 6.356, 19.971], [7.853, 6.349, 23.927], [7.853, 2.846, 23.924], [2.562, 9.32, 19.821], [4.029, 3.437, 18.221], [3.891, 8.106, 24.306], [0.971, 3.212, 19.73], [7.841, 5.027, 20.259], [9.103, 6.351, 22.342], [8.26, 9.592, 20.049], [1.07, 0.051, 19.458], [1.451, 8.101, 24.354], [9.919, 9.465, 19.141], [2.6, 6.351, 23.931], [7.886, 2.945, 20.284], [6.386, 2.849, 22.533], [0.871, 8.268, 16.757], [10.642, 1.261, 20.736], [4.133, 2.965, 20.09], [1.136, 2.849, 22.534], [6.708, 4.597, 24.354], [4.361, 9.829, 20.097], [6.91, 10.302, 15.762], [6.548, 2.956, 18.786], [2.602, 2.849, 23.928], [7.459, 9.531, 18.24], [5.201, 8.047, 20.634], [1.129, 6.351, 22.54], [2.482, 1.77, 19.612], [1.127, 9.852, 22.54], [6.199, 6.252, 19.978], [2.598, 9.852, 23.93], [9.143, 8.101, 24.297], [5.657, 2.019, 16.475], [6.686, 0.991, 17.884], [3.893, 1.101, 24.303], [3.858, 2.847, 22.345], [2.153, 6.226, 20.669], [6.378, 6.352, 22.543], [1.456, 4.598, 24.354], [10.514, 8.102, 22.826], [5.269, 4.598, 22.83], [0.251, 4.929, 20.729], [7.566, 0.954, 20.056], [9.858, 6.174, 18.067], [9.099, 9.852, 22.34], [5.244, 4.629, 20.756], [4.911, -0.175, 18.275], [6.703, 8.1, 24.357], [2.606, 6.713, 18.887], [0.86, 0.728, 17.668], [1.45, 1.104, 24.355], [4.98, 1.175, 20.742], [1.36, 6.478, 17.383], [6.776, 8.069, 13.901], [3.896, 4.6, 24.299], [9.143, 1.096, 24.299], [0.988, 3.26, 13.262], [7.109, 1.683, 14.737], [5.401, 9.326, 12.132], [2.412, 6.299, 15.774], [9.457, 9.826, 16.571], [9.285, 2.061, 14.412], [3.388, 5.142, 13.968], [4.221, 7.586, 13.745], [5.823, 5.911, 18.142], [3.602, 9.812, 15.692], [2.976, 1.574, 16.599], [8.39, 1.544, 17.024], [1.849, 8.724, 14.51], [5.868, 3.423, 11.31], [1.165, 4.206, 18.086], [9.534, 3.662, 16.824], [3.969, 3.683, 15.632], [9.415, 8.305, 14.399], [7.27, 3.896, 15.666], [5.402, 8.504, 16.268]]}, "run_times": ["melt and quench of 2 cells with the learned potential PET-MAD, 64 runs (164 atoms): 2,298 to 8,428 s each on 4 vCPUs (AMD EPYC, Intel Xeon).", "r²SCAN relaxation, 128 runs (164 atoms): 363 to 3,059 s each on 16 vCPUs (AMD EPYC, Intel Xeon).", "HSE06 single point, 4 runs (164 atoms): 1,008 to 1,417 s each on 16 vCPUs (AMD EPYC, Intel Xeon)."]}